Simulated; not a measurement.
{"formula": "K2PdF6", "space_group": "P-3m1", "property": "electronic permittivity and Born charges", "method": {"name": "HSE06 perturbation theory, with the ions held, on the structure from r²SCAN", "program": "dft", "known_error": "In our tests of HSE06 on 19 crystals without moments, the electronic permittivity was typically 2% from the measured one, and at worst 35% too low."}, "notes": ["The indices and the reflectance, at normal incidence, hold well below the gap and above the vibrations, and the polarisability is by Clausius and Mossotti's relation. A single permittivity is a mean over directions, and the single index and the reflectance follow from the mean electronic permittivity. The principal indices are listed lowest first, and the birefringence is their spread.", "Tensors have x along a and y in the plane of a and b, and a Born tensor is that of the atom at its site's listed position, with a row for each direction of the field.", "The structure's stability wasn't tested in HSE06.", "The remaining notes are on the crystal's structure and ground state.", "In our tests on compounds of Rh, Ir, Pd, Pt or Au with oxygen or a halogen, the gap in r²SCAN was typically 30 to 50% narrower than HSE06's, which may itself be too wide."], "caution": "The crystal's structure or ground state is in some doubt; see the notes after the results.", "values": {"electronic_permittivity": 2.38, "refractive_index": 1.54, "principal_refractive_indices": [1.512, 1.559, 1.559], "birefringence": 0.047, "reflectance_below_the_gap": 0.046, "electronic_polarisability_Å3_per_formula_unit": 9.81, "electronic_permittivity_tensor": [[2.43, 0, 0], [0, 2.43, 0], [0, 0, 2.29]], "born_charges_e": [{"site": "K", "mean": 1.27, "tensor": [[1.3, 0, 0], [0, 1.3, 0], [0, 0, 1.21]]}, {"site": "Pd", "mean": 2.8, "tensor": [[2.91, 0, 0], [0, 2.91, 0], [0, 0, 2.59]]}, {"site": "F", "mean": -0.89, "tensor": [[-1.11, 0.34, 0.46], [0.34, -0.72, -0.26], [0.41, -0.24, -0.84]]}]}, "structure": {"cell": {"a": 5.709, "c": 4.616}, "sites": [["K", "2d", "1/3", "2/3", 0.2835], ["Pd", "1a", 0, 0, 0], ["F", "6i", 0.1627, 0.8373, 0.7736]], "relaxed_in": "r²SCAN", "starting_structure": "a calculated one from the Materials Project"}, "ground_state": {"method": "r²SCAN", "program": "dft", "energy_above_hull_meV_per_atom": 0, "magnetic_order": "none"}, "notes_on_the_results": {"notes": ["The remaining notes are on the crystal's structure and ground state.", "Learned potentials relaxed some other structures of this formula and put them higher, and DFT didn't calculate them, so one may still be lower."]}, "run_times": {"this_property": ["HSE06 single point (9 atoms, 36 k-points): 10 s on 16 vCPUs (AMD EPYC).", "HSE06 DFPT permittivity and Born charges with their ground state (9 atoms, 36 k-points, further k-points of its own for the field's response): 28 s on 16 vCPUs (AMD EPYC).", "Together these used 10 vCPU-minutes."]}}